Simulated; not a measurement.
{"formula": "SrCaAgBi", "space_group": "F-43m", "property": "piezoelectric response", "method": {"name": "r²SCAN+rVV10, from the Berry phases and stresses of strained cells, the Born charges and the vibrations at Γ, at 0 K, with the response to a field in r²SCAN", "program": "dft", "known_error": "In our tests of r²SCAN on three crystals like wurtzite, d₃₃ was 2 to 20% from the measured one, and a soft crystal's coefficients, or those whose electrons' and atoms' parts largely cancel, can be much further off."}, "notes": ["The coefficients are the independent ones of one domain, in Voigt's notation, with x along a and y in the plane of a and b. e is for a held strain, and d for a free crystal. Both change sign in the inverted crystal.", "The values leave out spin–orbit coupling.", "The remaining notes are on the crystal's structure and ground state.", "The ground state's two gaps alone don't show whether spin–orbit coupling has inverted the bands."], "caution": "Some of these results are doubtful; see the notes after them.", "values": {"largest_longitudinal_e_C_per_m2": null, "largest_longitudinal_d_pC_per_N": null, "largest_shear_d_pC_per_N": null, "size_of_hydrostatic_d_pC_per_N": null, "largest_longitudinal_g_mV_m_per_N": null, "largest_thickness_coupling_k2_percent": null, "largest_shear_thickness_coupling_k2_percent": null, "largest_clamped_film_e31f_C_per_m2": null, "largest_harvesting_figure_GPa": null, "e_C_per_m2": null, "d_pC_per_N": null}, "structure": {"cell": {"a": 7.789}, "sites": [["Sr", "4a", 0, 0, 0], ["Ca", "4b", 0.5, 0.5, 0.5], ["Ag", "4c", 0.25, 0.25, 0.25], ["Bi", "4d", 0.75, 0.75, 0.75]], "relaxed_in": "r²SCAN+rVV10", "starting_structure": "a calculated one from the Alexandria database"}, "ground_state": {"method": "r²SCAN+rVV10", "program": "dft", "energy_above_hull_meV_per_atom": 102, "magnetic_order": "none"}, "notes_on_the_results": {"notes": ["Those differ slightly, which adds to the error of any difference between the runs, and can by itself fail a check.", "The numbers that follow are only as calculated, and are too unsure to count as results. In r²SCAN+rVV10 the gap is only 0.09 eV, under our limit of 0.1 eV, below which the response to a field may not be converged.", "Piezoelectric stress coefficient: e₁₄ = −0.28 C/m². Strain coefficient, for a free crystal, as calculated but too unsure to count: d₁₄ = −13.8 pC/N.", "Elastic constants, with the atoms free and no field: C₁₁ = 78.2, C₁₂ = 19.6 and C₄₄ = 20.1 GPa.", "The longitudinal e is largest in size along [111], at −0.32 C/m². Of that, +0.05 comes from the electrons with the atoms held, and −0.37 from the atoms' shifts, to which the vibration at 113 cm⁻¹ (61% Sr, 25% Bi and 10% Ca, by kinetic energy) gives −0.28.", "A plate's most nearly longitudinal thickness vibration has a coupling k² of up to 0.2%, with the plate's normal along [111]. Along it, the static permittivity with the cell held is 78.0, and the stiffness against stretching is 66 GPa. A shear thickness vibration's k² is up to 0.6%, with the normal along [110]. Its motion is along (x, y, z) = (0.00, 0.00, 1.00), with an e of 0.28 C/m² in size and a stiffness at zero field of 20.1 GPa. The static permittivity along that normal is 78.0.", "In a film that its substrate holds in the plane, the transverse coefficient e₃₁,f, which is the charge on its faces for a stretch in the plane, is up to 0.34 C/m² in size, with the film's normal along (x, y, z) = (0.40, 0.40, 0.82). With that normal, e₃₁,f is +0.34 C/m² for a stretch along (x, y, z) = (0.71, −0.71, 0.00), against +0.09 for one across that. Of the +0.34, −0.05 comes from the electrons with the atoms held, and +0.39 from the atoms' shifts, to which the vibration at 113 cm⁻¹ (61% Sr, 25% Bi and 10% Ca, by kinetic energy) gives +0.30. The harvesting figure e₃₁,f²/ε is up to 0.17 GPa, with the normal along (x, y, z) = (0.40, 0.40, 0.82), where the film's relative permittivity is 78.2.", "In size, the largest longitudinal d is 8.0 pC/N, along [111]. The largest voltage coefficient g of a plate with electrodes on its faces, which is d over the free crystal's permittivity, both along its normal, is 11.5 mV m/N, along [111]. The largest shear coefficient of any cut is 13.8 pC/N in size, with the field along [001], and the shear in the plane normal to the field. The crystal isn't polar, so an equal pressure on all sides gives no polarisation.", "A run warned that its k-mesh is coarse for the Berry phase, since the states at two neighbouring points overlap by only 0.40. So e and the figures that follow from it may be off, by an amount that we haven't tested.", "The remaining notes are on the crystal's structure and ground state.", "In r²SCAN+rVV10, a gap as narrow as this crystal's is often half the real one, or less."]}, "run_times": {"this_property": ["r²SCAN+rVV10 finite-difference Γ-point phonons with their ground state (4 atoms, 7×7×7 k-mesh): 43 s on 16 vCPUs (Intel Xeon).", "r²SCAN DFPT permittivity and Born charges with their ground state (4 atoms, 7×7×7 k-mesh, 11×11×11 k-mesh for the density and further k-points of its own for the field's response): 11 min on 4 vCPUs (Intel Xeon).", "r²SCAN+rVV10 single point with Berry-phase polarisation, 2 runs (4 atoms, 8×8×8 k-mesh): 15 to 24 s each on 4 vCPUs (Intel Xeon).", "r²SCAN+rVV10 single point with Berry-phase polarisation (4 atoms, 8×8×8 k-mesh): 80 s on 4 vCPUs (Intel Xeon).", "Together these used 63 vCPU-minutes."]}}